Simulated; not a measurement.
{"formula": "C2H6NaO3PSe", "space_group": "P2_1/c", "property": "spin–orbit splittings at the band edges", "method": {"name": "r²SCAN with spin–orbit coupling", "program": "dft", "known_error": "In our tests on 11 semiconductors with no atom heavier than tellurium, r²SCAN's split-off energies were typically 5% under the measured ones (in Carrier and Wei, arXiv:cond-mat/0403409), while its gaps are usually too narrow, and its spin splittings have had only one test against measurement (Sakano et al., arXiv:1205.3005)."}, "notes": ["The bands, and so the gap, were made self-consistent with spin–orbit coupling, with no atom moved.", "The crystal has an inversion, which with time reversal keeps every level twofold, so no band's spins are split.", "The remaining notes are on the crystal's structure and ground state.", "The gap in r²SCAN+rVV10 is typically 20 to 30% too narrow, by our tests."], "values": {"r²SCAN_gap_without_the_coupling_eV": 4.31, "r²SCAN_gap_with_the_coupling_eV": 4.31, "valence_top_at": "Γ", "conduction_bottom_at": "Γ", "valence_spin_splitting_meV": 0, "valence_spin_splitting_coefficient_α_eV_Å": 0, "conduction_spin_splitting_meV": 0, "conduction_spin_splitting_coefficient_α_eV_Å": 0}, "structure": {"cell": {"a": 10.811, "b": 8.912, "c": 6.524, "beta": 93.95}, "sites": [["Na", "4e", 0.0266, 0.2203, 0.4136], ["H", "4e", 0.2503, 0.0953, 0.3486], ["H", "4e", 0.1741, 0.5777, 0.782], ["H", "4e", 0.3269, -0.0431, 0.2066], ["H", "4e", 0.3382, 0.1953, 0.6503], ["H", "4e", 0.452, 0.1688, 0.8613], ["H", "4e", 0.4874, 0.1211, 0.607], ["C", "4e", 0.2374, 0.4919, 0.7322], ["C", "4e", 0.4144, 0.126, 0.7139], ["P", "4e", 0.165, 0.5165, 0.3393], ["O", "4e", 0.1008, 0.6616, 0.3768], ["O", "4e", 0.1035, 0.0936, 0.6918], ["O", "4e", 0.1878, 0.0803, 0.0472], ["Se", "4e", 0.3542, 0.5798, 0.2484]], "relaxed_in": "r²SCAN+rVV10", "starting_structure": "a measured one from the Crystallography Open Database"}, "ground_state": {"method": "r²SCAN+rVV10", "program": "dft", "energy_above_hull_meV_per_atom": 128, "magnetic_order": "none"}, "notes_on_the_results": {"notes": ["Without the coupling, neither edge is a threefold level that lies clear of the other bands, so no split-off energy is given.", "The remaining notes are on the crystal's structure and ground state.", "Its volume ends 8% smaller than in the measured structure from which it began. The calculation leaves out thermal and zero-point expansion."]}, "run_times": {"this_property": ["r²SCAN single point, 2 runs (56 atoms): 10 s (16 k-points) and 20 s (72 k-points) on 16 vCPUs (AMD EPYC).", "r²SCAN single point with band energies, 2 runs (56 atoms, 16 k-points): 10 s (bands at 5 k-points) and 22 s (bands at 68 k-points) on 16 vCPUs (AMD EPYC).", "r²SCAN+SOC single point with band energies (56 atoms, 16 k-points, with a search for the band edges over many further k-points): 40 s on 16 vCPUs (AMD EPYC).", "Together these used 27 vCPU-minutes."]}}